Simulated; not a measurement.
{"formula": "CuMn4AlSe8", "space_group": "F-43m", "property": "lattice thermal conductivity", "of": {"temperature_K": 600}, "method": {"name": "the phonons' Boltzmann equation with three-phonon, four-phonon and isotope scattering but none by electrons or spins, and wave-like tunnelling between branches, on forces from r²SCAN", "program": "The DFT code, phono3py 4.13 and FourPhonon 1.3, with our own scripts for the force constants", "known_error": "In our tests near 300 K, some in PBEsol, crystals that were too anharmonic for this method or had imaginary modes came out at 0.3 to 4 times the measured value."}, "notes": ["The crystal is taken as perfectly ordered, and any mixing of its elements on one kind of site, as in a solid solution, would usually lower the conductivity, and greatly if their masses differ widely.", "An element's sites are numbered in the order in which the structure lists them.", "The supercells' electrons are smeared by 0.2 eV, which weakens any anomaly that comes from the Fermi surface.", "Wavevectors q are in the reciprocal axes of the conventional cell.", "The remaining notes are on the crystal's structure and ground state.", "Without a U, r²SCAN can turn an insulating sulfide or selenide with moments into a metal, as r²SCAN did GaV₄S₈ in our tests, though most such metals had no gap in HSE06 either.", "r²SCAN can give a metal moments that are too large, or that the real one lacks, and can choose the wrong order."], "caution": "Some of these results are doubtful; see the notes after them.", "values": {"conductivity_W_per_m_K": null}, "structure": {"cell": {"a": 10.606}, "sites": [["Cu", "4a", 0, 0, 0], ["Mn", "16e", 0.6289, 0.6289, 0.6289], ["Al", "4c", 0.25, 0.25, 0.25], ["Se", "16e", 0.3814, 0.3814, 0.3814], ["Se", "16e", 0.8701, 0.8701, 0.8701]], "relaxed_in": "r²SCAN", "starting_structure": "a calculated one, made by putting other elements into a structure from the Materials Project or the Crystallography Open Database and relaxing it with the learned potential PET-OMat"}, "ground_state": {"method": "r²SCAN", "program": "dft", "energy_above_hull_meV_per_atom": 24, "magnetic_order": "ferromagnetic"}, "notes_on_the_results": {"notes": ["The conductivity isn't settled, since in displacements as large as thermal motion's at 600 K the cubic forces are 32.1% of the harmonic ones, and we trust force constants of the lattice at rest only up to 30%. Its phonons' widths are on average 4.2% of their frequencies. The fitted force constants give no imaginary phonon.", "The solution itself came to 2.28 W/(m K), as a mean over directions. That and the figures below may be far off, and count as no values. In our tests, crystals that were too anharmonic mostly came out at 0.4 to 0.9 times their measured conductivities, but CuI at 4 times. The force constants were fitted to the forces in 56 randomly displaced supercells, without the long-range forces of Born charges, which need a gap.", "The forces are those of the ferromagnetic state that was calculated, at 0 K. Heat that the spins carry is left out, and so is their scattering of phonons. That scattering would lower the lattice's part, above all where the spins are disordered. In r²SCAN the crystal has no gap, or one of under 0.1 eV. Heat that electrons carry, which is most of a good metal's, is left out, and so is their scattering of phonons. In our test, InAs, InSb and black phosphorus, whose calculated gaps are under 0.1 eV, came within 13% of their measured conductivities. Cu, TiC and θ-TaN came within 15% of the lattice's part in published calculations that have that scattering, but W was 4 times as high. Al was about 2 to 3.5 times as high as published even without it. TiN, HfN, TaC and NbC, which were checked for their high values, were 4 to 9 times as high as published lattice parts.", "The heat capacity is 1.92 MJ/(m³ K). In displacements as large as classical thermal motion's, the cubic forces are 32% of the harmonic ones. The strongest bonds set that figure, which says little of a loosely held atom. Over all the modes, most of which carry little heat, the phonons' widths are on average 4.2% of their frequencies, and would be 2.6% without four-phonon scattering. Four-phonon collisions make 14% of the scattering of those that carry the heat.", "Half of the heat is carried by phonons below 39 cm⁻¹, and nine tenths below 90, in a spectrum that reaches 320 and whose widest gap runs from 252 to 314. Half is carried by free paths of over 36 nm, in modes that hold 0.52% of the heat capacity. Half is carried by phonons that are faster than 2.2 km/s, and half by those that live longer than 11 ps. These medians follow whichever modes still carry the heat, so more scattering can raise them.", "By frequency, in steps of 20 cm⁻¹ from zero, the shares of the heat are 15, 34, 26, 11, 6 and 3%, with 4% above 120. By branch, counted from the lowest at each wavevector, the first 6 carry 19, 34, 27, 2, 1 and 3%, and the other 36 together 13%.", "These are the 8 modes with the largest shares of the heat on this mesh of 729 wavevectors, each with its number of equivalent wavevectors, its frequency, speed and lifetime, and their joint share: branch 3 at q = (1/9, 1/9, 1/9), ×8, 28 cm⁻¹, 4.6 km/s, 39 ps, 11.2%; branch 2 at q = (2/9, 0, 0), ×6, 18 cm⁻¹, 2.5 km/s, 89 ps, 5.2%; branch 1 at q = (2/9, 0, 0), ×6, 18 cm⁻¹, 2.5 km/s, 89 ps, 5.2%; branch 2 at q = (2/9, 2/9, 0), ×12, 25 cm⁻¹, 2.5 km/s, 51 ps, 4.9%; branch 3 at q = (1/3, 1/9, 1/9), ×24, 50 cm⁻¹, 4.0 km/s, 10 ps, 4.7%; branch 2 at q = (1/3, 1/9, 1/9), ×24, 27 cm⁻¹, 2.2 km/s, 26 ps, 3.8%; branch 3 at q = (2/9, 2/9, 0), ×12, 44 cm⁻¹, 4.1 km/s, 12 ps, 3.2%; branch 2 at q = (4/9, 2/9, 0), ×24, 38 cm⁻¹, 2.2 km/s, 21 ps, 2.7%. The modes nearest Γ also stand for the longer waves that the mesh misses, so their shares, and those of the lowest frequencies, depend on the mesh.", "It would be 16% higher without four-phonon scattering, 1% higher with one isotope of each element, and 1% lower by relaxation times, which treat every collision as resisting the flow. Tunnelling between modes gives 11% of it, or 0.25 W/(m K), which is left out of the shares of the heat above. Our own correction for the longest sound waves, which phono3py's mesh samples poorly, gives 13% of the conductivity. In grains of 100 nm, whose walls scatter every phonon, it is 1.60 W/(m K), or 70% as much. That includes 0.25 W/(m K) of tunnelling, which was calculated again with the walls' scattering added to the modes' widths. Of the heat in those grains, tunnelling aside, half is carried below 48 cm⁻¹ and nine tenths below 104, and the lowest three branches carry 72%. Tunnelling isn't calculated again for the mean values without four-phonon scattering and with one isotope of each element, but is held at 0.25 W/(m K).", "By the fitted force constants, the lowest optical mode at Γ is 75 cm⁻¹, with 62% of its kinetic energy on Se (42% on Se2 and 19% on Se1) and 38% on Mn; and the lowest mode of the waves that double the cell, at L, is 45 cm⁻¹, moving the atoms mostly across the wavevector, with 65% of its kinetic energy on Se (43% on Se2 and 22% on Se1) and 26% on Mn. A mode can be low because its atoms are heavy, so these shares needn't show which atom is held most loosely.", "At 600 K its phonons are strongly damped. Heat then also shifts their frequencies, which is left out, and can change the value by a third or more.", "A separate calculation of its harmonic spectrum, by frozen waves, found no imaginary mode at its own wavevectors.", "The remaining notes are on the crystal's structure and ground state.", "The Mn ions lie on a symmetry axis and, by a rough count from the net moment, may have their d level partly filled, and no run started from a Jahn–Teller distortion that alternates from ion to ion. So r²SCAN could have missed a gap that needs such a distortion, or an order of the orbitals or charges."]}, "run_times": {"this_property": ["Drawing of randomly displaced supercells: 1 s on 4 vCPUs (AMD EPYC).", "r²SCAN single point, 60 runs (spin-polarised): from 64 s (42 atoms, 24 k-points) to 2.6 min (70 atoms, 30 k-points) on 16 vCPUs (AMD EPYC), summing to 98 min.", "phono3py and FourPhonon, phonon Boltzmann transport with three-phonon scattering and randomly sampled four-phonon processes, after a fit of force constants to given forces (14 atoms, 729 three-phonon q-points): 91 s on 16 vCPUs (AMD EPYC).", "Together these used 27 vCPU-hours."]}}